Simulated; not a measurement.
{"formula": "Ni3VSeS3", "space_group": "R3m", "property": "orbital make-up of the electronic states", "method": {"name": "r²SCAN, with Löwdin's projections of the states", "program": "our DFT code", "known_error": "In our tests on 61 crystals, our DFT code and VASP agreed within 0.05 eV on a centre and 1 point on a share nine times in ten, but another choice of orbitals often changes a share by 10 to 60% of itself, and typically moves a centre by 0.1 eV, or by 0.3 for an early metal's d and 0.7 for a metal's p."}, "notes": ["Our DFT code projects the states on free atoms' orbitals, made orthogonal by Löwdin's method, and our own script averages over energy, so counts and shares are approximate.", "A shell's centre is the mean energy of the middle 80% of its filled states, over all its element's atoms, and its marks are the means around their 10% and 90% points. Its count includes its share of the bonds, so a formally empty shell has one too.", "Energies are from the Fermi level, and states are counted down to −12 eV, or −17 for V 3d, Se 4p and S 3p. A shell may have gaps between its marks, so its centre is a mean and needn't be a level. Weight in a distant band can pull a mark far out, and the centre too.", "Densities of states are of both spins, and are converged to about 5%, except beside narrow peaks and in dips. Those at the Fermi level are averaged over about 0.1 eV, so beside a steep edge they take in its tail.", "The rest of the states lies in shells that aren't named, such as most elements' outer s, or in no orbital, as between the atoms. Most metals' empty p shells aren't projected on, so their neighbours' counts and shares take in part of that weight.", "These states are calculated without spin–orbit coupling, which would split Se 4p.", "The remaining notes are on the crystal's structure and ground state.", "Without a U, r²SCAN can turn an insulating sulfide or selenide with moments into a metal, as r²SCAN did GaV₄S₈ in our tests, though most such metals had no gap in HSE06 either.", "r²SCAN can give a metal moments that are too large, or that the real one lacks, and can choose the wrong order."], "values": {"filled_shells": {"Ni 3d": {"electrons_per_atom": 8.7, "centre_eV": -2.01, "lower_mark_eV": -4.4, "upper_mark_eV": -0.6}, "V 3d": {"electrons_per_atom": 4.0, "centre_eV": -2.78, "lower_mark_eV": -6.9, "upper_mark_eV": -0.7}, "Se 4p": {"electrons_per_atom": 4.5, "centre_eV": -3.82, "lower_mark_eV": -5.6, "upper_mark_eV": -1.3}, "S 3p": {"electrons_per_atom": 4.6, "centre_eV": -4.46, "lower_mark_eV": -6.0, "upper_mark_eV": -1.7}}, "states_at_the_fermi_level_per_eV_per_atom": 0.32, "mean_states_per_eV_per_atom_in_ranges_from_the_fermi_level": {"−1.5 to 0 eV": 1.1, "−0.3 to 0 eV": 0.35, "0 to 0.3 eV": 0.4, "0 to 1.5 eV": 0.27}, "shares_at_the_fermi_level_percent": {"Ni 3d": 67, "S 3p": 15, "V 3d": 9, "Se 4p": 6, "the rest": 4}, "states_at_the_fermi_level_per_eV_per_atom_of_its_element": {"Ni 3d": 0.57, "V 3d": 0.23, "Se 4p": 0.15, "S 3p": 0.12}}, "structure": {"cell": {"a": 7.516, "c": 9.056}, "sites": [["Ni", "9b", 0.1628, 0.8372, 0], ["V", "3a", 0, 0, 0.1708], ["Se", "3a", 0, 0, 0.4281], ["S", "9b", 0.1748, 0.8252, 0.7542]], "relaxed_in": "r²SCAN", "starting_structure": "a calculated one from the Open Quantum Materials Database"}, "ground_state": {"method": "r²SCAN", "program": "our DFT code", "energy_above_hull_meV_per_atom": 12, "magnetic_order": "ferromagnetic"}, "notes_on_the_results": {"notes": ["Within 1.5 eV of the Fermi level the density of states, per eV and atom and averaged over about 0.1 eV, is highest (1.82) at the lower end of that range. Unaveraged, it is under 0.002, as in a gap or a very light band, from about +1.05 to +1.35 eV."]}, "run_times": {"this_property": ["Our DFT code, r²SCAN single point with density of states (8 atoms, 7×7×7 k-mesh, 13×13×13 k-mesh for the density of states, spin-polarised): 58 s on 16 vCPUs (AMD EPYC)."]}}